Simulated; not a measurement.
{"formula": "UOIBr", "space_group": "Pc", "property": "orbital make-up of the electronic states", "method": {"name": "r²SCAN+rVV10, with Löwdin's projections of the states", "program": "our DFT code", "known_error": "In our tests on 61 crystals, our DFT code and VASP agreed within 0.05 eV on a centre and 1 point on a share nine times in ten, but another choice of orbitals often changes a share by 10 to 60% of itself, and typically moves a centre by 0.1 eV, or by 0.3 for an early metal's d and 0.7 for a metal's p."}, "notes": ["Our DFT code projects the states on free atoms' orbitals, made orthogonal by Löwdin's method, and our own script averages over energy, so counts and shares are approximate.", "A shell's centre is the mean energy of the middle 80% of its filled states, over all its element's atoms, and its marks are the means around their 10% and 90% points. Its count includes its share of the bonds, so a formally empty shell has one too.", "What a shell has below the lowest energy that is counted, as in the 2s bands of N, O and F, is left out, so its count can be short.", "Energies are from the valence-band top, and states are counted down to −12 eV. A shell may have gaps between its marks, so its centre is a mean and needn't be a level. Weight in a distant band can pull a mark far out, and the centre too.", "In reality the 5f states of U are much changed by spin–orbit coupling and by correlation, which are left out, so their figures are only a rough guide.", "The shares of the highest filled and the lowest empty state are means over any states that are degenerate with them. Those within 0.3 eV can differ, since a flatter band nearby can outweigh that state.", "The rest of the states lies in shells that aren't named, such as most elements' outer s, or in no orbital, as between the atoms. Most metals' empty p shells aren't projected on, so their neighbours' counts and shares take in part of that weight.", "The d shell of U is wide enough to take in part of the neighbours' states, so its weight in the filled states can be too high.", "These states are calculated without spin–orbit coupling, which would split Br 4p and I 5p.", "The remaining notes are on the crystal's structure and ground state.", "A partly filled 5f shell has several states in r²SCAN, and a calculation can end in one that is up to 0.1 eV per atom above the lowest, with another gap and another ranking of the magnetic orders. An order of the 5f electrons can distort a crystal far more here than it really does: in our tests it strained a cubic one by 3.5%.", "The ground state's moments on uranium are the spins alone, without the orbital moments that spin–orbit coupling brings. The real moments on uranium, and their order, may be quite different, or they may vanish.", "r²SCAN puts the filled 5f levels of uranium too high and the empty ones too low, so the real gap may be much wider than r²SCAN's, as it was by 1.5 to 2 eV in our tests of three dioxides.", "With spin–orbit coupling a gap in r²SCAN+rVV10 is usually too narrow, so it needn't be nearer the real one than the gap without.", "r²SCAN+rVV10 can choose the wrong magnetic order, or give one to a crystal that really has none."], "structure": {"cell": {"a": 7.994, "b": 3.891, "c": 6.926, "beta": 106.53}, "sites": [["U", "2a", 0, 0.233, 0], ["O", "2a", 0.0005, 0.2396, 0.6414], ["I", "2a", 0.304, 0.2575, 0.4139], ["Br", "2a", 0.7311, 0.2618, 0.2272]], "relaxed_in": "r²SCAN+rVV10", "starting_structure": "a calculated one from the Alexandria database"}, "values": {"filled_shells": {"U 6d": {"electrons_per_atom": 1.6, "centre_eV": -4.19, "lower_mark_eV": -5.7, "upper_mark_eV": -1.9}, "U 5f": {"electrons_per_atom": 2.8, "centre_eV": -0.92, "lower_mark_eV": -4.1, "upper_mark_eV": -0.1}, "O 2p": {"electrons_per_atom": 4.5, "centre_eV": -4.44, "lower_mark_eV": -5.7, "upper_mark_eV": -2.3}, "I 5p": {"electrons_per_atom": 5.1, "centre_eV": -2.28, "lower_mark_eV": -4.0, "upper_mark_eV": -1.1}, "Br 4p": {"electrons_per_atom": 5.2, "centre_eV": -3.1, "lower_mark_eV": -4.5, "upper_mark_eV": -2.1}}, "shares_within_0.3_eV_of_the_valence_band_top_percent": {"U 5f": 89, "I 5p": 4, "Br 4p": 2, "U 6d": 2, "O 2p": 2, "the rest": 1}, "shares_within_0.3_eV_of_the_conduction_band_bottom_percent": {"U 5f": 82, "U 6d": 8, "Br 4p": 3, "I 5p": 3, "O 2p": 3, "the rest": 1}, "shares_of_the_highest_filled_state_percent": {"U 5f": 83, "U 6d": 5, "I 5p": 5, "O 2p": 5, "Br 4p": 1, "the rest": 1}, "shares_of_the_lowest_empty_state_percent": {"U 5f": 87, "U 6d": 8, "Br 4p": 2, "I 5p": 2, "O 2p": 1}, "other_spins_edge_below_the_valence_band_top_eV": 0.41, "other_spins_edge_above_the_conduction_band_bottom_eV": 0.85, "top_and_bottom_have_opposite_spins": false}, "ground_state": {"method": "r²SCAN+rVV10", "program": "our DFT code", "energy_above_hull_meV_per_atom": 0, "magnetic_order": "ferromagnetic", "kind_of_order_is_decided_in_this_method": false}, "notes_on_the_results": {"notes": ["The remaining notes are on the crystal's structure and ground state.", "The crystal's relaxation began in space group R3m with 4 atoms in the primitive cell, and didn't keep that symmetry."]}, "run_times": {"this_property": ["Our DFT code, r²SCAN+rVV10 single point with density of states (16 atoms, 80 k-points, 504-point k-mesh for the density of states, spin-polarised): 9.2 min on 16 vCPUs (Intel Xeon)."]}}